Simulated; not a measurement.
{"formula": "Mo3Ru2N", "space_group": "P4_132", "property": "relaxed structure and formation energy", "method": {"name": "r²SCAN", "program": "dft", "known_error": "On alloys and other crystals with few anions or none in our tests, it missed measured formation enthalpies by 0.05 eV per atom and volumes by 1.5% on average. Its competing phases and elements may have used any of our builds. Put on one zero, their energies agreed within 0.13 meV per atom in nine of ten, but about one magnetic run in fifty ended in another state."}, "notes": ["A learned potential took the relaxation's first steps, and DFT finished it. No distortion of lower symmetry was looked for, except any that an order of spins or orbitals brings, so the crystal may be unstable against one.", "The hull is built from a list of measured and predicted phases of these elements, in the same method. Most of those were relaxed by a learned potential and then loosely by DFT, which in a few left the potential's cell as it was.", "In our tests the cohesive energies of 22 transition metals missed by 0.4 eV per atom on average, and a compound carries its elements' errors in proportion.", "The states at the Fermi level are averaged over about 0.1 eV.", "The formation energy is relative to bcc Mo, hcp Ru and N₂ molecules.", "Our list of phases has no other structure of this formula, so none was compared."], "values": {"formation_energy_eV_per_atom": -0.174, "energy_above_hull_meV_per_atom": 31, "cohesive_energy_eV_per_atom": 5.89, "band_gap_eV": 0.0, "states_at_fermi_level_per_eV_per_atom": 0.95, "unenhanced_sommerfeld_coefficient_mJ_per_K2_per_mol_of_atoms": 2.23, "density_g_per_cm3": 10.67, "volume_Å3_per_atom": 13.07, "magnetic_order": "none", "dimensions_of_bonding": 3, "is_polar": false, "nearest_neighbours_Å": {"Mo–N": 2.12, "Ru–Ru": 2.53}, "neighbours": {"Mo": "2 N at 2.12 Å (157° apart), 6 Ru (2 at 2.78, 2 at 2.84 and 2 at 2.90 Å) and 6 Mo (2 at 2.81 and 4 at 2.87 Å)", "Ru": "3 Ru at 2.53 Å and 9 Mo (3 at 2.78, 3 at 2.84 and 3 at 2.90 Å)", "N": "6 Mo at 2.12 Å"}, "lowest_mixture_of_other_formulas": [{"formula": "MoRu3", "space_group": "P6_3/mmc", "share_of_atoms": 0.444, "formation_energy_eV_per_atom": -0.05, "structure_is_from": "the Materials Project"}, {"formula": "Mo5N6", "space_group": "P6_3/mcm", "share_of_atoms": 0.306, "formation_energy_eV_per_atom": -0.595, "structure_is_by_analogy": true}, {"formula": "Mo", "share_of_atoms": 0.25}], "energy_above_that_mixture_meV_per_atom": 31}, "structure": {"cell": {"a": 6.794}, "sites": [["Mo", "12d", 0.125, 0.2061, 0.4561], ["Ru", "8c", 0.0667, 0.0667, 0.0667], ["N", "4a", 0.375, 0.375, 0.375]], "relaxed_in": "r²SCAN", "before_relaxation": {"source": "a calculated one from the Alexandria database", "space_group": "P4_132", "cell": {"a": 6.845}, "sites": [["Mo", "12d", 0.125, 0.2053, 0.4553], ["Ru", "8c", 0.0654, 0.0654, 0.0654], ["N", "4a", 0.375, 0.375, 0.375]]}}, "notes_on_the_results": {"notes": ["No lower state came from starting with parallel or opposed spins. The first, coarse run had moments, which died in the relaxation."]}, "run_times": {"relaxation_and_ground_state": ["The learned potential PET-MAD, first guess at the structure, which DFT may not use (24 atoms): 11 s on 4 vCPUs (Intel Xeon).", "r²SCAN single point, 9 runs (24 atoms): from 19 s (108 k-points, light settings) to 51 s (250 k-points) on 4 vCPUs (Intel Xeon), summing to 5.5 min.", "r²SCAN single point, 10 runs (spin-polarised, light settings): from 22 s to 91 s (both of those: 24 atoms, 108 k-points) on 16 vCPUs (Intel Xeon), summing to 8.6 min.", "r²SCAN relaxation, 2 runs (24 atoms, 128 k-points, spin-polarised, 4 steps): 25 to 53 s each on 16 vCPUs (Intel Xeon).", "r²SCAN single point with band energies (24 atoms, 128 k-points, bands at 48 k-points): 23 s on 16 vCPUs (Intel Xeon).", "Together these used 3.1 vCPU-hours."]}}